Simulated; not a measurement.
{"formula": "Rb2GdYS4", "space_group": "P-3m1", "property": "Bader charges", "method": {"name": "r²SCAN+rVV10, with Bader's analysis of the density", "program": "our DFT code", "known_error": "In our tests on over 100 crystals, our DFT code's and VASP's mean charges of an element differed by 0.01 e in the median, and by about 0.3 e at most, in perchlorates, where our DFT code's match a calculation with all the electrons."}, "notes": ["Sites are numbered by element in the order of the structure's list, and are given only where an element's atoms differ by 0.05 e or more.", "A Bader charge is not an oxidation state: in a salt it's usually smaller, and in an alloy it also counts how the atoms share the space.", "Our own script averages the atoms' charges, and gives any maximum of the density on a bond between two like atoms of a non-metal or metalloid to those atoms.", "The remaining notes are on the crystal's structure and ground state.", "The gap in r²SCAN+rVV10 is typically 20 to 30% too narrow, by our tests.", "r²SCAN+rVV10 can choose the wrong magnetic order, or give one to a crystal that really has none."], "structure": {"cell": {"a": 4.063, "c": 15.239}, "sites": [["Rb", "2d", "1/3", "2/3", 0.2509], ["Gd", "1a", 0, 0, 0], ["Y", "1b", 0, 0, 0.5], ["S", "2d", "1/3", "2/3", 0.5965], ["S", "2d", "1/3", "2/3", 0.9016]], "relaxed_in": "r²SCAN+rVV10", "starting_structure": "a calculated one from the Open Quantum Materials Database"}, "values": {"mean_charges_e": {"Rb": 0.8, "Gd": 1.94, "Y": 2.04, "S": -1.39}, "charges_of_unlike_sites_e": {"S1": -1.42, "S2": -1.37}, "mean_basin_volumes_Å3": {"Rb": 27.4, "Gd": 16.8, "Y": 14.7, "S": 32.9}}, "ground_state": {"method": "r²SCAN+rVV10", "program": "our DFT code", "energy_above_hull_meV_per_atom": 1, "magnetic_order": "antiferromagnetic"}, "run_times": {"this_property": ["Our DFT code, r²SCAN+rVV10 single point with Bader charges (16 atoms, 150 k-points, spin-polarised): 48 s on 16 vCPUs (Intel Xeon)."]}}